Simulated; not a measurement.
{"formula": "HfCo6As4", "space_group": "P-6m2", "property": "plasma frequency and Fermi velocity", "method": {"name": "r²SCAN", "program": "The DFT code and BoltzTraP2 26.3.1", "known_error": "In our tests on 28 metals, its plasma frequencies missed the measured ones by 13% in the median and were mostly too high, most of all in the magnets Fe and FeSn, at 1.7 and 2.6 times the measured."}, "notes": ["BoltzTraP2 interpolated the bands from 350 irreducible k-points. The sums over the Fermi surface are at 300 K, without spin–orbit coupling, averaged over magnetic domains. The plasma frequency is Drude's, unscreened. All electrons are taken to have one mean free path λ, which isn't calculated. Correlations that make electrons heavier are left out.", "These are the figures of the magnetic order that is given, and can change much with that order.", "The remaining notes are on the crystal's structure and ground state.", "r²SCAN puts the magnetic metals Cr, Fe and Co too low in energy beside many of their compounds, so one that has been made can seem unstable, most of all where that element is among its competing phases.", "r²SCAN can give a metal moments that are too large, or that the real one lacks, and can choose the wrong order."], "caution": "The crystal's structure or ground state is in some doubt; see the notes after the results.", "values": {"plasma_frequency_eV": 1.56, "rms_fermi_velocity_1e5_m_per_s": 1.85, "resistivity_times_mean_free_path_1e-16_ohm_m2": 43.2, "lowest_plasma_frequency_eV": 1.12, "highest_plasma_frequency_eV": 2.19, "resistivity_times_mean_free_path_along_best_axis_1e-16_ohm_m2": 23.5, "resistivity_times_mean_free_path_along_worst_axis_1e-16_ohm_m2": 74.6}, "structure": {"cell": {"a": 6.758, "c": 3.597}, "sites": [["Hf", "1a", 0, 0, 0], ["Co", "3j", 0.5331, 0.4669, 0], ["Co", "3k", 0.1991, 0.8009, 0.5], ["As", "1c", "1/3", "2/3", 0], ["As", "3k", 0.8135, 0.1865, 0.5]], "relaxed_in": "r²SCAN", "starting_structure": "a calculated one from the Alexandria database"}, "ground_state": {"method": "r²SCAN", "program": "dft", "energy_above_hull_meV_per_atom": 75, "magnetic_order": "antiferromagnetic", "kind_of_order_is_decided_in_this_method": false}, "notes_on_the_results": {"notes": ["The plasma frequency is 1.12 eV in the ab plane and 2.19 along c, with a root mean square of 1.56. On their own k-mesh, these sums have 0.35 states per eV and atom at the Fermi level.", "The resistivity times λ is 74.6 × 10⁻¹⁶ Ω m² in the ab plane and 23.5 along c, with a harmonic mean of 43.2.", "The remaining notes are on the crystal's structure and ground state.", "The magnetic order is undecided, since the lowest states are too close to rank with confidence.", "In its magnetic order, a distortion shifts atoms by up to 0.02 Å, which is averaged out in the structure that is given."]}, "run_times": {"this_property": ["r²SCAN single point with band energies, 6 runs (22 atoms, 448 k-points, spin-polarised): from 93 s (bands at 60 k-points) to 4.5 min (bands at 320 k-points) on 16 vCPUs (AMD EPYC), summing to 18 min.", "BoltzTraP2, band interpolation and Boltzmann transport, 3 runs (22 atoms, 20 bands): from 3 s (60 irreducible k-points) to 5 s (350 irreducible k-points) on 4 vCPUs (AMD EPYC), summing to 12 s.", "Together these used 4.9 vCPU-hours."]}}